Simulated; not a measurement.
{"formula": "BaGe2Br6", "space_group": "C2/m", "property": "relaxed structure and formation energy", "method": {"name": "r²SCAN+rVV10", "program": "dft", "known_error": "On layered crystals in our tests, it missed measured formation enthalpies by 0.08 eV per atom and volumes by 1.9% on average. Its competing phases and elements may have used any of our builds. Put on one zero, their energies agreed within 0.13 meV per atom in nine of ten, but about one magnetic run in fifty ended in another state."}, "notes": ["The hull is built from a list of measured and predicted phases of these elements, in the same method. Most of those were relaxed by a learned potential and then loosely by DFT, which in a few left the potential's cell as it was.", "A label such as Br1 counts that element's sites, in the structure's order.", "The formation energy is relative to bcc Ba, diamond Ge and solid Br₂.", "Our list of phases has no other structure of this formula, so none was compared.", "The gap of a halide in r²SCAN+rVV10 is typically 25 to 35% too narrow, by our tests."], "values": {"formation_energy_eV_per_atom": -1.182, "energy_above_hull_meV_per_atom": 46, "cohesive_energy_eV_per_atom": 3.32, "band_gap_eV": 2.24, "gap_is_direct": true, "least_direct_gap_eV": 2.24, "density_g_per_cm3": 4.19, "volume_Å3_per_atom": 33.58, "magnetic_order": "none", "dimensions_of_bonding": 2, "is_polar": false, "nearest_neighbours_Å": {"Ge–Br": 2.49, "Ba–Br": 3.27}, "neighbours": {"Ba": "8 Br (2 at 3.27 and 6 at 3.35 Å) [BaBr₈ cube]", "Ge": "5 Br (4 at 2.49 to 2.78 and 1 at 3.17 Å)", "Br1": "2 Ge at 2.49 and 3.17 Å and 1 Ba at 3.27 Å", "Br2": "2 Ge at 2.78 Å (169° apart) and 1 Ba at 3.35 Å", "Br3": "1 Ge at 2.59 Å and 2 Ba at 3.35 Å"}, "lowest_mixture_of_other_formulas": [{"formula": "GeBr2", "space_group": "P2_1/c", "share_of_atoms": 0.667, "formation_energy_eV_per_atom": -0.563, "structure_is_from": "the Materials Project"}, {"formula": "BaBr2", "space_group": "Pnma", "share_of_atoms": 0.333, "formation_energy_eV_per_atom": -2.556, "structure_is_from": "the Materials Project"}], "energy_above_that_mixture_meV_per_atom": 46}, "structure": {"cell": {"a": 12.714, "b": 5.544, "c": 10.123, "beta": 122.12}, "sites": [["Ba", "2a", 0, 0, 0], ["Ge", "4i", 0.2018, 0, 0.6749], ["Br", "4i", 0.01, 0, 0.6835], ["Br", "4i", 0.2807, 0, 0.3304], ["Br", "4i", 0.3435, 0, 0.9761]], "relaxed_in": "r²SCAN+rVV10", "before_relaxation": {"source": "a calculated one from the Alexandria database", "space_group": "C2/m", "cell": {"a": 13.725, "b": 5.57, "c": 10.465, "beta": 123.6}, "sites": [["Ba", "2a", 0, 0, 0], ["Ge", "4i", 0.1929, 0, 0.6687], ["Br", "4i", 0.0186, 0, 0.6912], ["Br", "4i", 0.2676, 0, 0.3332], ["Br", "4i", 0.347, 0, 0.9647]]}}, "notes_on_the_results": {"notes": ["DFT reaches this structure both by itself and after a learned potential has taken the relaxation's first steps. No distortion of lower symmetry was looked for, except any that an order of spins or orbitals brings, so the crystal may be unstable against one.", "Through its 8 Br, Ba shares edges with 2 Ba and 4 Ge, and corners with 4 Ge. Through its 5 Br, Ge shares edges with 2 Ba and 1 Ge, and corners with 2 Ba and 2 Ge (Ge–Br–Ge 169°).", "The strongest bonds, judged by their lengths, form layers, and the shortest contact between those is Ge–Br at 3.17 Å.", "No moments survive from a start with parallel spins.", "The band gap is direct, at a point near k = (0.05, 0.51, 0.45). The conduction bands are as low at a point near k = (0, 0.5, 0), to within 0.01 eV. Here k is in the reciprocal axes of the conventional cell."]}, "run_times": {"relaxation_and_ground_state": ["The learned potential PET-MAD, first guess at the structure, which DFT may not use (9 atoms): 12 s on 4 vCPUs (AMD EPYC).", "r²SCAN+rVV10 single point, 2 runs (9 atoms, 30 k-points, spin-polarised): 6 to 7 s each on 4 vCPUs (AMD EPYC).", "r²SCAN+rVV10 relaxation, 2 runs (9 atoms): 15 s (30 k-points, 9 steps) and 15 s (160 k-points, 4 steps) on 16 vCPUs (Intel Xeon).", "r²SCAN+rVV10 relaxation, 2 runs (9 atoms, 24 k-points): 9 s (7 steps) and 14 s (6 steps) on 4 vCPUs.", "r²SCAN+rVV10 single point with band energies (9 atoms, 30 k-points, bands at 78 k-points): 6 s on 16 vCPUs (Intel Xeon).", "r²SCAN+rVV10 single point with band energies, 2 runs (9 atoms, 30 k-points): 6 s (bands at 15 k-points) and 10 s (bands at 38 k-points) on 4 vCPUs (Intel Xeon).", "Together these used 14 vCPU-minutes."]}}